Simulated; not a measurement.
{"material": "amorphous Ba₀.₆Zr₀.₄O₁.₄ on GaN", "family": "amorphous insulators on GaN and silicon carbide", "design": {"channel": "GaN", "host": "Ba", "guest": "Zr", "share": 0.4, "nitrogen": 0}, "what": "one periodic stack of amorphous Ba₀.₆Zr₀.₄O₁.₄ and GaN(0001), with two interfaces", "formula": "Ba24Ga120Zr16H18N120O65", "method": "Quenched from the melt with the learned potential PET-MAD, and partly relaxed in r²SCAN with the channel's inner planes held. The barriers use this stack's line-up, HSE06 edges for the channel, and dielectric-dependent PBE0 edges for the vibrating glass. The channel is two mirrored halves, whose backs are capped with hydrogen and face each other across a gap.", "check_against_measurements": {"summary": "Barriers for holes were compared with 18 photoemission values from three groups, mostly of simple oxides on GaN. A change of insulator within one group's values was 0.63 eV off, against 1.03 eV for predicting no change, but among the metal oxides alone it was hardly better than predicting no change. Barriers for electrons failed the same check (1.6 eV off, no better than no change), and oxynitrides, the interface's own dipole and the other properties are unchecked.", "properties": {"barrier for holes": {"bar": "missed, with an error in a change of 0.63 eV, where 0.5 was allowed and predicting no change gives 1.03", "least_change_taken_as_resolved": "0.65 eV"}}, "failed": {"barrier for electrons": "an error in a change of 1.63 eV, against a bar of 0.50 and 1.60 for predicting no change"}}, "known_limit": "Against 12 measured cases on GaN and SiC, ten of this method's conduction edges were within about 0.8 eV, as often high as low. MgO's was about 3 eV too low, and that of an oxide of Al and Ti 1.5 eV too high. So a change in the barrier for electrons between insulators was no better than predicting none.", "caveats": ["By our own rule, a cell is partly crystallised if its cations' strongest Bragg peak is over half a perfect crystal's. Glassy ones have 0.15 to 0.4 of it, and some lie between.", "The hybrid's gaps of these glasses can miss those of real films by about 2 eV either way. Silica's is 9.9 eV against a measured 8.9 (Afanas'ev and Stesmans, 2000), and MgO's barriers on GaN are 2.3 eV for holes and 0.1 for electrons, against a measured 1.2 and 2.8 (Supardan and colleagues, 2019)."], "quench_ps": 13.8, "partly_crystallised": false, "strongest_bragg_peak_of_the_cations": 0.441, "barriers_ev": {"electrons": 2.099, "holes": -0.083}, "r2scan_gap_at_one_k_point_ev": 1.093, "largest_force_left_ev_angstrom": 0.302, "structure_from_learned_potential": {"lattice_angstrom": [[9.567, 5.524, 0.0], [-9.567, 5.524, 0.0], [0.0, 0.0, 49.347]], "sites_fractional": [["Ga", 0.9982, 0.5015, 0.571], ["Ga", 0.1741, 0.859, 0.5672], ["Ga", 0.0003, 0.0004, 0.5606], ["Ga", 0.1671, 0.3395, 0.5585], ["Ga", 0.3326, 0.6781, 0.5711], ["Ga", 0.3216, 0.1504, 0.567], ["Ga", 0.4855, 0.4868, 0.5725], ["Ga", 0.6601, 0.8252, 0.5711], ["Ga", 0.5133, 0.0116, 0.5667], ["Ga", 0.6635, 0.3391, 0.5723], ["Ga", 0.8401, 0.6717, 0.5712], ["Ga", 0.847, 0.1692, 0.5702], ["N", 0.1643, 0.6778, 0.5581], ["N", 0.3466, 0.0035, 0.5525], ["N", 0.1661, 0.1705, 0.554], ["N", 0.3336, 0.5097, 0.5559], ["N", 0.5022, 0.8363, 0.556], ["N", 0.4898, 0.3248, 0.5569], ["N", 0.6613, 0.6576, 0.5586], ["N", 0.8286, 0.9939, 0.5558], ["N", 0.6824, 0.1794, 0.5568], ["N", 0.8326, 0.5025, 0.5572], ["N", 0.0001, 0.8349, 0.5535], ["N", 0.0007, 0.3391, 0.5541], ["Ga", 0.1662, 0.6676, 0.5172], ["Ga", 0.3352, 0.9998, 0.5142], ["Ga", 0.1683, 0.1666, 0.5134], ["Ga", 0.3379, 0.5053, 0.5155], ["Ga", 0.5003, 0.8337, 0.5164], ["Ga", 0.5002, 0.333, 0.517], ["Ga", 0.6664, 0.6654, 0.5178], ["Ga", 0.8296, 0.9988, 0.5155], ["Ga", 0.6692, 0.17, 0.5168], ["Ga", 0.8327, 0.5, 0.5173], ["Ga", 0.9992, 0.8303, 0.5144], ["Ga", 0.9965, 0.3341, 0.5148], ["N", 0.0, 0.5, 0.503], ["N", 0.1667, 0.8333, 0.503], ["N", 0.0, 0.0, 0.503], ["N", 0.1667, 0.3333, 0.503], ["N", 0.3333, 0.6667, 0.503], ["N", 0.3333, 0.1667, 0.503], ["N", 0.5, 0.5, 0.503], ["N", 0.6667, 0.8333, 0.503], ["N", 0.5, 0.0, 0.503], ["N", 0.6667, 0.3333, 0.503], ["N", 0.8333, 0.6667, 0.503], ["N", 0.8333, 0.1667, 0.503], ["Ga", 0.0, 0.5, 0.4633], ["Ga", 0.1667, 0.8333, 0.4633], ["Ga", 0.0, 0.0, 0.4633], ["Ga", 0.1667, 0.3333, 0.4633], ["Ga", 0.3333, 0.6667, 0.4633], ["Ga", 0.3333, 0.1667, 0.4633], ["Ga", 0.5, 0.5, 0.4633], ["Ga", 0.6667, 0.8333, 0.4633], ["Ga", 0.5, 0.0, 0.4633], ["Ga", 0.6667, 0.3333, 0.4633], ["Ga", 0.8333, 0.6667, 0.4633], ["Ga", 0.8333, 0.1667, 0.4633], ["N", 0.1667, 0.6667, 0.4503], ["N", 0.3333, 1.0, 0.4503], ["N", 0.1667, 0.1667, 0.4503], ["N", 0.3333, 0.5, 0.4503], ["N", 0.5, 0.8333, 0.4503], ["N", 0.5, 0.3333, 0.4503], ["N", 0.6667, 0.6667, 0.4503], ["N", 0.8333, 1.0, 0.4503], ["N", 0.6667, 0.1667, 0.4503], ["N", 0.8333, 0.5, 0.4503], ["N", 0.0, 0.8333, 0.4503], ["N", 1.0, 0.3333, 0.4503], ["Ga", 0.1667, 0.6667, 0.4107], ["Ga", 0.3333, 1.0, 0.4107], ["Ga", 0.1667, 0.1667, 0.4107], ["Ga", 0.3333, 0.5, 0.4107], ["Ga", 0.5, 0.8333, 0.4107], ["Ga", 0.5, 0.3333, 0.4107], ["Ga", 0.6667, 0.6667, 0.4107], ["Ga", 0.8333, 1.0, 0.4107], ["Ga", 0.6667, 0.1667, 0.4107], ["Ga", 0.8333, 0.5, 0.4107], ["Ga", 0.0, 0.8333, 0.4107], ["Ga", 1.0, 0.3333, 0.4107], ["N", 0.0, 0.5, 0.3977], ["N", 0.1667, 0.8333, 0.3977], ["N", 0.0, 0.0, 0.3977], ["N", 0.1667, 0.3333, 0.3977], ["N", 0.3333, 0.6667, 0.3977], ["N", 0.3333, 0.1667, 0.3977], ["N", 0.5, 0.5, 0.3977], ["N", 0.6667, 0.8333, 0.3977], ["N", 0.5, 0.0, 0.3977], ["N", 0.6667, 0.3333, 0.3977], ["N", 0.8333, 0.6667, 0.3977], ["N", 0.8333, 0.1667, 0.3977], ["Ga", 0.0, 0.5, 0.3581], ["Ga", 0.1667, 0.8333, 0.3581], ["Ga", 0.0, 0.0, 0.3581], ["Ga", 0.1667, 0.3333, 0.3581], ["Ga", 0.3333, 0.6667, 0.3581], ["Ga", 0.3333, 0.1667, 0.3581], ["Ga", 0.5, 0.5, 0.3581], ["Ga", 0.6667, 0.8333, 0.3581], ["Ga", 0.5, 0.0, 0.3581], ["Ga", 0.6667, 0.3333, 0.3581], ["Ga", 0.8333, 0.6667, 0.3581], ["Ga", 0.8333, 0.1667, 0.3581], ["N", 0.1667, 0.6667, 0.3451], ["N", 0.3333, 1.0, 0.3451], ["N", 0.1667, 0.1667, 0.3451], ["N", 0.3333, 0.5, 0.3451], ["N", 0.5, 0.8333, 0.3451], ["N", 0.5, 0.3333, 0.3451], ["N", 0.6667, 0.6667, 0.3451], ["N", 0.8333, 1.0, 0.3451], ["N", 0.6667, 0.1667, 0.3451], ["N", 0.8333, 0.5, 0.3451], ["N", 0.0, 0.8333, 0.3451], ["N", 1.0, 0.3333, 0.3451], ["H", 0.3333, 1.0, 0.3244], ["H", 0.1667, 0.1667, 0.3244], ["H", 0.3333, 0.5, 0.3244], ["H", 0.5, 0.8333, 0.3244], ["H", 0.6667, 0.6667, 0.3244], ["H", 0.6667, 0.1667, 0.3244], ["H", 0.8333, 0.5, 0.3244], ["H", 0.0, 0.8333, 0.3244], ["H", 1.0, 0.3333, 0.3244], ["Ga", 0.0029, 0.5038, 0.001], ["Ga", 0.1674, 0.839, 0.0007], ["Ga", 0.0015, 0.0035, 0.9998], ["Ga", 0.162, 0.3328, 0.9994], ["Ga", 0.3323, 0.6678, 0.0083], ["Ga", 0.3289, 0.1673, 0.0005], ["Ga", 0.5015, 0.5058, 0.9979], ["Ga", 0.6736, 0.8424, 0.9967], ["Ga", 0.4962, 0.9987, 0.0004], ["Ga", 0.6658, 0.3344, 0.0079], ["Ga", 0.8359, 0.6734, 0.9977], ["Ga", 0.8372, 0.1752, 0.9995], ["N", 0.1673, 0.6719, 0.0144], ["N", 0.3345, 0.0033, 0.0138], ["N", 0.1655, 0.1699, 0.0137], ["N", 0.3316, 0.4992, 0.0128], ["N", 0.5034, 0.8346, 0.0126], ["N", 0.4985, 0.3365, 0.0127], ["N", 0.6692, 0.6734, 0.0115], ["N", 0.8345, 0.0069, 0.0123], ["N", 0.6647, 0.1657, 0.0134], ["N", 0.8334, 0.5043, 0.0125], ["N", 0.9998, 0.8357, 0.0131], ["N", 1.0, 0.3379, 0.0139], ["Ga", 0.1652, 0.6676, 0.054], ["Ga", 0.3333, 0.0004, 0.0529], ["Ga", 0.1657, 0.1665, 0.0527], ["Ga", 0.3329, 0.4972, 0.0531], ["Ga", 0.5034, 0.8354, 0.0532], ["Ga", 0.4975, 0.3336, 0.0532], ["Ga", 0.6676, 0.6683, 0.0514], ["Ga", 0.8337, 0.0006, 0.052], ["Ga", 0.6671, 0.1648, 0.0535], ["Ga", 0.8353, 0.5032, 0.0532], ["Ga", 0.9996, 0.8339, 0.0524], ["Ga", 0.0002, 0.3333, 0.0528], ["N", 0.0, 0.5, 0.0656], ["N", 0.1667, 0.8333, 0.0656], ["N", 0.0, 0.0, 0.0656], ["N", 0.1667, 0.3333, 0.0656], ["N", 0.3333, 0.6667, 0.0656], ["N", 0.3333, 0.1667, 0.0656], ["N", 0.5, 0.5, 0.0656], ["N", 0.6667, 0.8333, 0.0656], ["N", 0.5, 0.0, 0.0656], ["N", 0.6667, 0.3333, 0.0656], ["N", 0.8333, 0.6667, 0.0656], ["N", 0.8333, 0.1667, 0.0656], ["Ga", 0.0, 0.5, 0.1053], ["Ga", 0.1667, 0.8333, 0.1053], ["Ga", 0.0, 0.0, 0.1053], ["Ga", 0.1667, 0.3333, 0.1053], ["Ga", 0.3333, 0.6667, 0.1053], ["Ga", 0.3333, 0.1667, 0.1053], ["Ga", 0.5, 0.5, 0.1053], ["Ga", 0.6667, 0.8333, 0.1053], ["Ga", 0.5, 0.0, 0.1053], ["Ga", 0.6667, 0.3333, 0.1053], ["Ga", 0.8333, 0.6667, 0.1053], ["Ga", 0.8333, 0.1667, 0.1053], ["N", 0.1667, 0.6667, 0.1182], ["N", 0.3333, 1.0, 0.1182], ["N", 0.1667, 0.1667, 0.1182], ["N", 0.3333, 0.5, 0.1182], ["N", 0.5, 0.8333, 0.1182], ["N", 0.5, 0.3333, 0.1182], ["N", 0.6667, 0.6667, 0.1182], ["N", 0.8333, 1.0, 0.1182], ["N", 0.6667, 0.1667, 0.1182], ["N", 0.8333, 0.5, 0.1182], ["N", 0.0, 0.8333, 0.1182], ["N", 1.0, 0.3333, 0.1182], ["Ga", 0.1667, 0.6667, 0.1579], ["Ga", 0.3333, 1.0, 0.1579], ["Ga", 0.1667, 0.1667, 0.1579], ["Ga", 0.3333, 0.5, 0.1579], ["Ga", 0.5, 0.8333, 0.1579], ["Ga", 0.5, 0.3333, 0.1579], ["Ga", 0.6667, 0.6667, 0.1579], ["Ga", 0.8333, 1.0, 0.1579], ["Ga", 0.6667, 0.1667, 0.1579], ["Ga", 0.8333, 0.5, 0.1579], ["Ga", 0.0, 0.8333, 0.1579], ["Ga", 1.0, 0.3333, 0.1579], ["N", 0.0, 0.5, 0.1709], ["N", 0.1667, 0.8333, 0.1709], ["N", 0.0, 0.0, 0.1709], ["N", 0.1667, 0.3333, 0.1709], ["N", 0.3333, 0.6667, 0.1709], ["N", 0.3333, 0.1667, 0.1709], ["N", 0.5, 0.5, 0.1709], ["N", 0.6667, 0.8333, 0.1709], ["N", 0.5, 0.0, 0.1709], ["N", 0.6667, 0.3333, 0.1709], ["N", 0.8333, 0.6667, 0.1709], ["N", 0.8333, 0.1667, 0.1709], ["Ga", 0.0, 0.5, 0.2105], ["Ga", 0.1667, 0.8333, 0.2105], ["Ga", 0.0, 0.0, 0.2105], ["Ga", 0.1667, 0.3333, 0.2105], ["Ga", 0.3333, 0.6667, 0.2105], ["Ga", 0.3333, 0.1667, 0.2105], ["Ga", 0.5, 0.5, 0.2105], ["Ga", 0.6667, 0.8333, 0.2105], ["Ga", 0.5, 0.0, 0.2105], ["Ga", 0.6667, 0.3333, 0.2105], ["Ga", 0.8333, 0.6667, 0.2105], ["Ga", 0.8333, 0.1667, 0.2105], ["N", 0.1667, 0.6667, 0.2235], ["N", 0.3333, 1.0, 0.2235], ["N", 0.1667, 0.1667, 0.2235], ["N", 0.3333, 0.5, 0.2235], ["N", 0.5, 0.8333, 0.2235], ["N", 0.5, 0.3333, 0.2235], ["N", 0.6667, 0.6667, 0.2235], ["N", 0.8333, 1.0, 0.2235], ["N", 0.6667, 0.1667, 0.2235], ["N", 0.8333, 0.5, 0.2235], ["N", 0.0, 0.8333, 0.2235], ["N", 1.0, 0.3333, 0.2235], ["H", 0.3333, 1.0, 0.2442], ["H", 0.1667, 0.1667, 0.2442], ["H", 0.3333, 0.5, 0.2442], ["H", 0.5, 0.8333, 0.2442], ["H", 0.6667, 0.6667, 0.2442], ["H", 0.6667, 0.1667, 0.2442], ["H", 0.8333, 0.5, 0.2442], ["H", 0.0, 0.8333, 0.2442], ["H", 1.0, 0.3333, 0.2442], ["O", 0.2598, 0.1171, 0.9148], ["Ba", 0.3844, 0.1497, 0.6345], ["O", 0.1292, 0.7037, 0.8587], ["O", 0.6796, 0.691, 0.9141], ["O", 0.099, 0.3596, 0.7208], ["O", 0.8253, 0.2149, 0.9106], ["O", 0.435, 0.2041, 0.8182], ["Ba", 0.2723, 0.5777, 0.7612], ["O", 0.0076, 0.4773, 0.6073], ["O", 0.0983, 0.2971, 0.9132], ["O", 0.8634, 0.8128, 0.6707], ["O", 0.9288, 0.9281, 0.7222], ["O", 0.3462, 0.8976, 0.648], ["O", 0.8933, 0.7211, 0.6065], ["Ba", 0.1318, 0.981, 0.6925], ["Zr", 0.9742, 0.1859, 0.8785], ["Zr", 0.06, 0.6898, 0.9346], ["Zr", 0.9844, 0.3734, 0.9343], ["Ba", 0.8149, 0.6245, 0.8682], ["O", 0.746, 0.6234, 0.7378], ["O", 0.1328, 0.3157, 0.963], ["O", 0.3053, 0.1511, 0.964], ["Ba", 0.0579, 0.1609, 0.7641], ["O", 0.4104, 0.8583, 0.743], ["O", 0.5751, 0.7237, 0.768], ["Ba", 0.2967, 0.9015, 0.8124], ["O", 0.5459, 0.1484, 0.9241], ["Zr", 0.7488, 0.7479, 0.7058], ["O", 0.403, 0.6734, 0.8766], ["O", 0.0261, 0.5268, 0.9649], ["Zr", 0.1311, 0.1615, 0.9371], ["O", 0.5423, 0.5123, 0.8047], ["O", 0.97, 0.7801, 0.9133], ["O", 0.898, 0.4924, 0.9194], ["Zr", 0.602, 0.9227, 0.7542], ["Ba", 0.6727, 0.364, 0.7129], ["O", 0.6929, 0.1059, 0.7341], ["O", 0.6333, 0.8375, 0.7136], ["Zr", 0.5676, 0.5272, 0.7634], ["O", 0.8707, 0.3649, 0.6814], ["Ba", 0.6184, 0.1884, 0.8726], ["O", 0.391, 0.4077, 0.7464], ["O", 0.6203, 0.3991, 0.8582], ["O", 0.6102, 0.5541, 0.6864], ["Ba", 0.298, 0.3445, 0.8299], ["Ba", 0.6609, 0.591, 0.6342], ["O", 0.5394, 0.9989, 0.7882], ["Zr", 0.3423, 0.018, 0.9386], ["Ba", 0.8282, 0.0924, 0.6969], ["O", 0.1115, 0.6622, 0.7124], ["Ba", 0.9992, 0.4755, 0.8165], ["O", 0.639, 0.9815, 0.6563], ["O", 0.5306, 0.0422, 0.6039], ["O", 0.6465, 0.826, 0.6084], ["O", 0.8285, 0.2117, 0.9631], ["Ba", 0.7745, 0.7784, 0.8046], ["O", 0.498, 0.5084, 0.9619], ["O", 0.6135, 0.9256, 0.907], ["Ba", 0.0249, 0.7491, 0.7543], ["O", 0.1617, 0.1578, 0.6557], ["Zr", 0.5995, 0.8498, 0.8687], ["O", 0.0942, 0.142, 0.8583], ["O", 0.1525, 0.6818, 0.7877], ["Zr", 0.6261, 0.382, 0.8146], ["Zr", 0.6934, 0.0705, 0.8153], ["O", 0.9143, 0.1704, 0.6043], ["O", 0.9553, 0.0245, 0.9109], ["O", 0.0767, 0.4028, 0.8647], ["Zr", 0.065, 0.4803, 0.6964], ["O", 0.2128, 0.5388, 0.6687], ["Ba", 0.419, 0.1269, 0.7572], ["O", 0.248, 0.8523, 0.9141], ["O", 0.7887, 0.0817, 0.8572], ["O", 0.7964, 0.0196, 0.7892], ["O", 0.6462, 0.3553, 0.6089], ["O", 0.8536, 0.6853, 0.9606], ["Zr", 0.8412, 0.8364, 0.9338], ["O", 0.4924, 0.9853, 0.9634], ["Ba", 0.1075, 0.7049, 0.631], ["Zr", 0.6721, 0.0689, 0.9362], ["O", 0.2038, 0.0068, 0.5945], ["O", 0.9984, 0.0013, 0.9625], ["O", 0.4056, 0.1865, 0.7031], ["O", 0.6264, 0.3781, 0.7705], ["O", 0.1624, 0.5772, 0.9194], ["Ba", 0.6422, 0.449, 0.9318], ["O", 0.5283, 0.9366, 0.8422], ["O", 0.8197, 0.5746, 0.8174], ["O", 0.1669, 0.9945, 0.7722], ["O", 0.7362, 0.2647, 0.8198], ["Ba", 0.1314, 0.9499, 0.8775], ["O", 0.1818, 0.8425, 0.9639], ["O", 0.6908, 0.8773, 0.9594], ["O", 0.1501, 0.3719, 0.7951], ["Ba", 0.4041, 0.8183, 0.6938], ["Zr", 0.5032, 0.8852, 0.6266], ["Ba", 0.1886, 0.3965, 0.6261], ["O", 0.719, 0.7889, 0.853], ["Ba", 0.9247, 0.9659, 0.6284], ["O", 0.4227, 0.4389, 0.6074], ["Zr", 0.1952, 0.5981, 0.8788], ["Ba", 0.784, 0.263, 0.632], ["O", 0.3341, 0.6986, 0.6082], ["Ba", 0.3425, 0.3771, 0.6957], ["Ba", 0.4507, 0.6738, 0.9332]]}, "structure_after_r2scan": {"lattice_angstrom": [[9.567, 5.524, 0.0], [-9.567, 5.524, 0.0], [0.0, 0.0, 49.347]], "sites_fractional": [["Ga", 0.9966, 0.4983, 0.5709], ["Ga", 0.1681, 0.8522, 0.5667], ["Ga", 0.0151, 0.0011, 0.5658], ["Ga", 0.167, 0.3392, 0.5585], ["Ga", 0.3328, 0.6745, 0.5707], ["Ga", 0.3214, 0.1545, 0.567], ["Ga", 0.4862, 0.486, 0.5717], ["Ga", 0.6634, 0.8253, 0.5709], ["Ga", 0.5121, 0.0078, 0.5672], ["Ga", 0.6645, 0.3357, 0.5723], ["Ga", 0.839, 0.669, 0.5709], ["Ga", 0.8498, 0.1634, 0.5699], ["N", 0.164, 0.6744, 0.5578], ["N", 0.3438, 0.0023, 0.5539], ["N", 0.1684, 0.1736, 0.5529], ["N", 0.3339, 0.5084, 0.5554], ["N", 0.503, 0.8348, 0.5558], ["N", 0.4926, 0.3241, 0.5566], ["N", 0.6611, 0.6559, 0.5582], ["N", 0.8374, 0.9906, 0.5565], ["N", 0.6824, 0.1744, 0.5571], ["N", 0.8319, 0.4997, 0.5569], ["N", 0.997, 0.8304, 0.5531], ["N", 0.9998, 0.3369, 0.5539], ["Ga", 0.1659, 0.6674, 0.5173], ["Ga", 0.3353, 0.9999, 0.5151], ["Ga", 0.1669, 0.1657, 0.5136], ["Ga", 0.3376, 0.5049, 0.5155], ["Ga", 0.5006, 0.8335, 0.5166], ["Ga", 0.5002, 0.3326, 0.517], ["Ga", 0.6665, 0.6651, 0.5179], ["Ga", 0.8324, 0.9979, 0.5167], ["Ga", 0.6696, 0.1695, 0.5172], ["Ga", 0.8327, 0.5, 0.5174], ["Ga", 0.9984, 0.8314, 0.5147], ["Ga", 0.9966, 0.3339, 0.5149], ["N", 0.0, 0.5, 0.503], ["N", 0.1667, 0.8333, 0.503], ["N", 0.0, 0.0, 0.503], ["N", 0.1667, 0.3333, 0.503], ["N", 0.3333, 0.6667, 0.503], ["N", 0.3333, 0.1667, 0.503], ["N", 0.5, 0.5, 0.503], ["N", 0.6667, 0.8333, 0.503], ["N", 0.5, 0.0, 0.503], ["N", 0.6667, 0.3333, 0.503], ["N", 0.8333, 0.6667, 0.503], ["N", 0.8333, 0.1667, 0.503], ["Ga", 0.0, 0.5, 0.4633], ["Ga", 0.1667, 0.8333, 0.4633], ["Ga", 0.0, 0.0, 0.4633], ["Ga", 0.1667, 0.3333, 0.4633], ["Ga", 0.3333, 0.6667, 0.4633], ["Ga", 0.3333, 0.1667, 0.4633], ["Ga", 0.5, 0.5, 0.4633], ["Ga", 0.6667, 0.8333, 0.4633], ["Ga", 0.5, 0.0, 0.4633], ["Ga", 0.6667, 0.3333, 0.4633], ["Ga", 0.8333, 0.6667, 0.4633], ["Ga", 0.8333, 0.1667, 0.4633], ["N", 0.1667, 0.6667, 0.4503], ["N", 0.3333, 1.0, 0.4503], ["N", 0.1667, 0.1667, 0.4503], ["N", 0.3333, 0.5, 0.4503], ["N", 0.5, 0.8333, 0.4503], ["N", 0.5, 0.3333, 0.4503], ["N", 0.6667, 0.6667, 0.4503], ["N", 0.8333, 1.0, 0.4503], ["N", 0.6667, 0.1667, 0.4503], ["N", 0.8333, 0.5, 0.4503], ["N", 0.0, 0.8333, 0.4503], ["N", 1.0, 0.3333, 0.4503], ["Ga", 0.1667, 0.6667, 0.4107], ["Ga", 0.3333, 1.0, 0.4107], ["Ga", 0.1667, 0.1667, 0.4107], ["Ga", 0.3333, 0.5, 0.4107], ["Ga", 0.5, 0.8333, 0.4107], ["Ga", 0.5, 0.3333, 0.4107], ["Ga", 0.6667, 0.6667, 0.4107], ["Ga", 0.8333, 1.0, 0.4107], ["Ga", 0.6667, 0.1667, 0.4107], ["Ga", 0.8333, 0.5, 0.4107], ["Ga", 0.0, 0.8333, 0.4107], ["Ga", 1.0, 0.3333, 0.4107], ["N", 0.0, 0.5, 0.3977], ["N", 0.1667, 0.8333, 0.3977], ["N", 0.0, 0.0, 0.3977], ["N", 0.1667, 0.3333, 0.3977], ["N", 0.3333, 0.6667, 0.3977], ["N", 0.3333, 0.1667, 0.3977], ["N", 0.5, 0.5, 0.3977], ["N", 0.6667, 0.8333, 0.3977], ["N", 0.5, 0.0, 0.3977], ["N", 0.6667, 0.3333, 0.3977], ["N", 0.8333, 0.6667, 0.3977], ["N", 0.8333, 0.1667, 0.3977], ["Ga", 0.0, 0.5, 0.3581], ["Ga", 0.1667, 0.8333, 0.3581], ["Ga", 0.0, 0.0, 0.3581], ["Ga", 0.1667, 0.3333, 0.3581], ["Ga", 0.3333, 0.6667, 0.3581], ["Ga", 0.3333, 0.1667, 0.3581], ["Ga", 0.5, 0.5, 0.3581], ["Ga", 0.6667, 0.8333, 0.3581], ["Ga", 0.5, 0.0, 0.3581], ["Ga", 0.6667, 0.3333, 0.3581], ["Ga", 0.8333, 0.6667, 0.3581], ["Ga", 0.8333, 0.1667, 0.3581], ["N", 0.1667, 0.6667, 0.3451], ["N", 0.3333, 1.0, 0.3451], ["N", 0.1667, 0.1667, 0.3451], ["N", 0.3333, 0.5, 0.3451], ["N", 0.5, 0.8333, 0.3451], ["N", 0.5, 0.3333, 0.3451], ["N", 0.6667, 0.6667, 0.3451], ["N", 0.8333, 1.0, 0.3451], ["N", 0.6667, 0.1667, 0.3451], ["N", 0.8333, 0.5, 0.3451], ["N", 0.0, 0.8333, 0.3451], ["N", 1.0, 0.3333, 0.3451], ["H", 0.3333, 1.0, 0.3244], ["H", 0.1667, 0.1667, 0.3244], ["H", 0.3333, 0.5, 0.3244], ["H", 0.5, 0.8333, 0.3244], ["H", 0.6667, 0.6667, 0.3244], ["H", 0.6667, 0.1667, 0.3244], ["H", 0.8333, 0.5, 0.3244], ["H", 0.0, 0.8333, 0.3244], ["H", 1.0, 0.3333, 0.3244], ["Ga", 0.0033, 0.502, 0.0004], ["Ga", 0.1659, 0.8366, 0.0001], ["Ga", 0.0004, 0.001, 0.9992], ["Ga", 0.1603, 0.3299, 0.9987], ["Ga", 0.3311, 0.6666, 0.0077], ["Ga", 0.3282, 0.1653, 0.9997], ["Ga", 0.5014, 0.5038, 0.997], ["Ga", 0.6733, 0.8408, 0.9963], ["Ga", 0.4954, 0.9967, 1.0], ["Ga", 0.6659, 0.3327, 0.0074], ["Ga", 0.8338, 0.6711, 0.9975], ["Ga", 0.8363, 0.1732, 0.999], ["N", 0.1663, 0.6706, 0.0144], ["N", 0.3335, 0.0014, 0.0135], ["N", 0.1649, 0.1677, 0.0134], ["N", 0.3306, 0.4976, 0.0123], ["N", 0.503, 0.833, 0.0126], ["N", 0.4982, 0.3346, 0.0125], ["N", 0.6676, 0.6716, 0.0115], ["N", 0.8344, 0.0054, 0.0121], ["N", 0.6641, 0.1639, 0.0133], ["N", 0.8338, 0.5027, 0.0124], ["N", 0.9988, 0.8337, 0.013], ["N", 0.9992, 0.3359, 0.0138], ["Ga", 0.1651, 0.6677, 0.0537], ["Ga", 0.3331, 0.0002, 0.0525], ["Ga", 0.1655, 0.1662, 0.0523], ["Ga", 0.3327, 0.4969, 0.0526], ["Ga", 0.5033, 0.8351, 0.0528], ["Ga", 0.4974, 0.3333, 0.0527], ["Ga", 0.6673, 0.6682, 0.0511], ["Ga", 0.8338, 0.0005, 0.0516], ["Ga", 0.6669, 0.1645, 0.0532], ["Ga", 0.8354, 0.5031, 0.0528], ["Ga", 0.9996, 0.8338, 0.0521], ["Ga", 0.0001, 0.3331, 0.0525], ["N", 0.0, 0.5, 0.0656], ["N", 0.1667, 0.8333, 0.0656], ["N", 0.0, 0.0, 0.0656], ["N", 0.1667, 0.3333, 0.0656], ["N", 0.3333, 0.6667, 0.0656], ["N", 0.3333, 0.1667, 0.0656], ["N", 0.5, 0.5, 0.0656], ["N", 0.6667, 0.8333, 0.0656], ["N", 0.5, 0.0, 0.0656], ["N", 0.6667, 0.3333, 0.0656], ["N", 0.8333, 0.6667, 0.0656], ["N", 0.8333, 0.1667, 0.0656], ["Ga", 0.0, 0.5, 0.1053], ["Ga", 0.1667, 0.8333, 0.1053], ["Ga", 0.0, 0.0, 0.1053], ["Ga", 0.1667, 0.3333, 0.1053], ["Ga", 0.3333, 0.6667, 0.1053], ["Ga", 0.3333, 0.1667, 0.1053], ["Ga", 0.5, 0.5, 0.1053], ["Ga", 0.6667, 0.8333, 0.1053], ["Ga", 0.5, 0.0, 0.1053], ["Ga", 0.6667, 0.3333, 0.1053], ["Ga", 0.8333, 0.6667, 0.1053], ["Ga", 0.8333, 0.1667, 0.1053], ["N", 0.1667, 0.6667, 0.1182], ["N", 0.3333, 1.0, 0.1182], ["N", 0.1667, 0.1667, 0.1182], ["N", 0.3333, 0.5, 0.1182], ["N", 0.5, 0.8333, 0.1182], ["N", 0.5, 0.3333, 0.1182], ["N", 0.6667, 0.6667, 0.1182], ["N", 0.8333, 1.0, 0.1182], ["N", 0.6667, 0.1667, 0.1182], ["N", 0.8333, 0.5, 0.1182], ["N", 0.0, 0.8333, 0.1182], ["N", 1.0, 0.3333, 0.1182], ["Ga", 0.1667, 0.6667, 0.1579], ["Ga", 0.3333, 1.0, 0.1579], ["Ga", 0.1667, 0.1667, 0.1579], ["Ga", 0.3333, 0.5, 0.1579], ["Ga", 0.5, 0.8333, 0.1579], ["Ga", 0.5, 0.3333, 0.1579], ["Ga", 0.6667, 0.6667, 0.1579], ["Ga", 0.8333, 1.0, 0.1579], ["Ga", 0.6667, 0.1667, 0.1579], ["Ga", 0.8333, 0.5, 0.1579], ["Ga", 0.0, 0.8333, 0.1579], ["Ga", 1.0, 0.3333, 0.1579], ["N", 0.0, 0.5, 0.1709], ["N", 0.1667, 0.8333, 0.1709], ["N", 0.0, 0.0, 0.1709], ["N", 0.1667, 0.3333, 0.1709], ["N", 0.3333, 0.6667, 0.1709], ["N", 0.3333, 0.1667, 0.1709], ["N", 0.5, 0.5, 0.1709], ["N", 0.6667, 0.8333, 0.1709], ["N", 0.5, 0.0, 0.1709], ["N", 0.6667, 0.3333, 0.1709], ["N", 0.8333, 0.6667, 0.1709], ["N", 0.8333, 0.1667, 0.1709], ["Ga", 0.0, 0.5, 0.2105], ["Ga", 0.1667, 0.8333, 0.2105], ["Ga", 0.0, 0.0, 0.2105], ["Ga", 0.1667, 0.3333, 0.2105], ["Ga", 0.3333, 0.6667, 0.2105], ["Ga", 0.3333, 0.1667, 0.2105], ["Ga", 0.5, 0.5, 0.2105], ["Ga", 0.6667, 0.8333, 0.2105], ["Ga", 0.5, 0.0, 0.2105], ["Ga", 0.6667, 0.3333, 0.2105], ["Ga", 0.8333, 0.6667, 0.2105], ["Ga", 0.8333, 0.1667, 0.2105], ["N", 0.1667, 0.6667, 0.2235], ["N", 0.3333, 1.0, 0.2235], ["N", 0.1667, 0.1667, 0.2235], ["N", 0.3333, 0.5, 0.2235], ["N", 0.5, 0.8333, 0.2235], ["N", 0.5, 0.3333, 0.2235], ["N", 0.6667, 0.6667, 0.2235], ["N", 0.8333, 1.0, 0.2235], ["N", 0.6667, 0.1667, 0.2235], ["N", 0.8333, 0.5, 0.2235], ["N", 0.0, 0.8333, 0.2235], ["N", 1.0, 0.3333, 0.2235], ["H", 0.3333, 1.0, 0.2442], ["H", 0.1667, 0.1667, 0.2442], ["H", 0.3333, 0.5, 0.2442], ["H", 0.5, 0.8333, 0.2442], ["H", 0.6667, 0.6667, 0.2442], ["H", 0.6667, 0.1667, 0.2442], ["H", 0.8333, 0.5, 0.2442], ["H", 0.0, 0.8333, 0.2442], ["H", 1.0, 0.3333, 0.2442], ["O", 0.2536, 0.1025, 0.9139], ["Ba", 0.3717, 0.1283, 0.6397], ["O", 0.1295, 0.6749, 0.8577], ["O", 0.6734, 0.6927, 0.9122], ["O", 0.1004, 0.361, 0.7207], ["O", 0.8248, 0.1994, 0.9104], ["O", 0.4284, 0.1609, 0.8221], ["Ba", 0.2656, 0.5262, 0.7622], ["O", 0.0019, 0.4671, 0.6068], ["O", 0.0964, 0.2828, 0.9126], ["O", 0.851, 0.7791, 0.6714], ["O", 0.9123, 0.8895, 0.7238], ["O", 0.333, 0.8766, 0.6471], ["O", 0.8889, 0.7131, 0.6064], ["Ba", 0.11, 0.9345, 0.6936], ["Zr", 0.9636, 0.1613, 0.8787], ["Zr", 0.0614, 0.6773, 0.9339], ["Zr", 0.9816, 0.3594, 0.9342], ["Ba", 0.825, 0.5872, 0.8669], ["O", 0.7335, 0.5786, 0.7373], ["O", 0.1266, 0.3043, 0.9627], ["O", 0.3049, 0.1466, 0.9633], ["Ba", 0.048, 0.1037, 0.7676], ["O", 0.3891, 0.7976, 0.7446], ["O", 0.5595, 0.6725, 0.7665], ["Ba", 0.2829, 0.8449, 0.813], ["O", 0.5412, 0.1381, 0.9231], ["Zr", 0.7366, 0.711, 0.7065], ["O", 0.4037, 0.6435, 0.878], ["O", 0.0383, 0.5228, 0.9647], ["Zr", 0.1285, 0.1498, 0.9367], ["O", 0.5294, 0.464, 0.804], ["O", 0.9626, 0.7605, 0.9131], ["O", 0.8945, 0.4784, 0.9208], ["Zr", 0.584, 0.8713, 0.7545], ["Ba", 0.6521, 0.3292, 0.7095], ["O", 0.6491, 0.0498, 0.7322], ["O", 0.6212, 0.8001, 0.7132], ["Zr", 0.5561, 0.4764, 0.7626], ["O", 0.8646, 0.3386, 0.6807], ["Ba", 0.5714, 0.1312, 0.8702], ["O", 0.3836, 0.3533, 0.7443], ["O", 0.6248, 0.365, 0.8584], ["O", 0.5968, 0.5195, 0.6859], ["Ba", 0.2946, 0.3142, 0.8328], ["Ba", 0.6544, 0.5712, 0.6342], ["O", 0.5274, 0.9544, 0.7881], ["Zr", 0.339, 0.0086, 0.9383], ["Ba", 0.8143, 0.0623, 0.6988], ["O", 0.0904, 0.6588, 0.7045], ["Ba", 0.9864, 0.4225, 0.8156], ["O", 0.63, 0.9636, 0.6567], ["O", 0.5242, 0.0284, 0.6044], ["O", 0.6431, 0.8203, 0.6078], ["O", 0.8234, 0.2061, 0.9629], ["Ba", 0.7517, 0.7261, 0.8046], ["O", 0.4965, 0.5011, 0.9611], ["O", 0.6015, 0.9132, 0.9067], ["Ba", 0.0142, 0.7016, 0.7547], ["O", 0.1449, 0.1278, 0.6575], ["Zr", 0.6083, 0.8169, 0.8705], ["O", 0.0807, 0.1146, 0.8579], ["O", 0.1378, 0.6286, 0.7871], ["Zr", 0.6188, 0.3397, 0.8148], ["Zr", 0.6818, 0.0224, 0.8154], ["O", 0.9212, 0.1634, 0.6036], ["O", 0.952, 0.0099, 0.9107], ["O", 0.0728, 0.3743, 0.8634], ["Zr", 0.0567, 0.4687, 0.695], ["O", 0.1978, 0.5162, 0.6667], ["Ba", 0.415, 0.081, 0.7589], ["O", 0.247, 0.8418, 0.914], ["O", 0.7774, 0.0435, 0.8581], ["O", 0.7789, 0.9692, 0.7878], ["O", 0.6491, 0.3474, 0.6088], ["O", 0.8424, 0.6745, 0.9607], ["Zr", 0.8371, 0.8234, 0.9333], ["O", 0.4889, 0.9783, 0.9633], ["Ba", 0.0908, 0.6776, 0.6353], ["Zr", 0.6679, 0.0587, 0.9352], ["O", 0.1704, 0.0086, 0.5919], ["O", 0.9955, 0.991, 0.9622], ["O", 0.4021, 0.1493, 0.6937], ["O", 0.6134, 0.3294, 0.7707], ["O", 0.1571, 0.5613, 0.9176], ["Ba", 0.6359, 0.4381, 0.9295], ["O", 0.5241, 0.8793, 0.841], ["O", 0.8105, 0.5299, 0.8159], ["O", 0.1592, 0.9457, 0.7727], ["O", 0.7222, 0.217, 0.8185], ["Ba", 0.1218, 0.929, 0.8771], ["O", 0.178, 0.8342, 0.9634], ["O", 0.6889, 0.8715, 0.9591], ["O", 0.1441, 0.321, 0.796], ["Ba", 0.41, 0.8284, 0.6946], ["Zr", 0.4934, 0.8678, 0.6265], ["Ba", 0.1821, 0.3832, 0.6245], ["O", 0.7245, 0.7537, 0.8533], ["Ba", 0.9124, 0.9491, 0.6304], ["O", 0.4194, 0.4314, 0.606], ["Zr", 0.1957, 0.5688, 0.8777], ["Ba", 0.7758, 0.2417, 0.6315], ["O", 0.3301, 0.6841, 0.6077], ["Ba", 0.3208, 0.342, 0.6947], ["Ba", 0.4419, 0.6668, 0.9338]]}, "definitions": "The barrier for holes is the channel's valence edge less the insulator's, and that for electrons is the insulator's conduction edge less the channel's. By our own rule, the glass's valence edge passes over one filled level for every 20 anions, which in oxides usually puts it 0.2 to 0.7 eV under the highest, and with nitrogen can put it further. Its conduction edge passes over up to as many empty levels that are spread over fewer than ten atoms.", "run_times": ["r²SCAN and HSE06 on the channel's crystal (4 atoms): 11 s on 16 vCPUs (Intel Xeon).", "melt, quench and vibrations of the glass with PET-MAD, 6 runs (96 atoms): 1,481 to 2,166 s each on 4 vCPUs (AMD EPYC).", "r²SCAN relaxation of the glass in the DFT code, 6 runs (96 atoms): 141 to 1,249 s each on 16 vCPUs (AMD EPYC, Intel Xeon).", "levels of the glass in the DFT code, once with HSE06 and twice with dielectric-dependent PBE0, 6 runs (96 atoms): 298 to 543 s each on 16 vCPUs (AMD EPYC, Intel Xeon).", "melt and quench of the insulator on the channel with PET-MAD, 10 runs (273 atoms): 632 to 1,555 s each on 16 vCPUs (AMD EPYC, Intel Xeon).", "r²SCAN relaxation of the stack in the DFT code, 10 runs (363 atoms): 518 to 1,378 s each on 16 vCPUs (AMD EPYC, Intel Xeon)."]}